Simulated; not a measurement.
{"formula": "Sr2NiNbO6", "space_group": "I4/m", "property": "magnetic ground state among collinear orders", "method": {"name": "r²SCAN+U (U = 2.4 eV on Ni)", "program": "dft", "known_error": "On oxides and halides with a U in our tests, it told rightly whether a magnet has a net moment or is an antiferromagnet in 158 of 184, missed measured ordered moments by 0.3 μB on average, and gave an order to 10 of 11 that really have none. Its competing phases and elements may have used any of our builds. Put on one zero, their energies agreed within 0.13 meV per atom in nine of ten, but about one magnetic run in fifty ended in another state."}, "notes": ["The moments are spins alone, and a site's is that within a sphere whose radius is about 0.4 of its atom's shortest bond.", "A label such as O1 counts that element's sites, in the structure's order.", "The polarisation is averaged over about 0.1 eV."], "caution": "Some of these results are doubtful; see the notes after them.", "values": {"magnetic_order": "ferromagnetic", "kind_of_order_is_decided_in_this_method": false, "net_moment_μB_per_formula_unit": 1.0, "magnetisation_T": 0.097, "site_moments_μB": {"Ni": 1.11, "O1": 0.04, "O2": -0.06}, "spin_polarisation_at_fermi_level_percent": 100, "whole_band_gap_of_the_insulating_spin_eV": 2.44, "list_of_orders": [{"order": "spins opposed in none of the Ni–Ni pairs at 5.45 Å and all at 5.60 Å", "energy_meV_per_magnetic_atom": -0.4}, {"order": "parallel spins", "energy_meV_per_magnetic_atom": 0}, {"order": "spins opposed in all of the Ni–Ni pairs at 5.45 Å and half at 5.60 Å", "energy_meV_per_magnetic_atom": 4.4}, {"order": "spins opposed in none of the Ni–Ni pairs at 5.45 Å and half at 5.60 Å", "energy_meV_per_magnetic_atom": 14.5}]}, "structure": {"cell": {"a": 5.453, "c": 8.112}, "sites": [["Sr", "4d", 0, 0.5, 0.25], ["Ni", "2a", 0, 0, 0], ["Nb", "2b", 0, 0, 0.5], ["O", "4e", 0, 0, 0.2571], ["O", "8h", 0.2145, 0.2768, 0]], "relaxed_in": "r²SCAN+U (U = 2.4 eV on Ni)", "starting_structure": "a calculated one, made by putting other elements into a structure from the Materials Project or the Crystallography Open Database and relaxing it with the learned potential PET-OMat"}, "ground_state": {"method": "r²SCAN+U", "program": "dft", "energy_above_hull_meV_per_atom": 8}, "notes_on_the_results": {"notes": ["By their coarse meshes of k-points, the list's energies can be several meV off.", "The magnetic order is undecided, since the lowest states are too close to rank with confidence. One of them has opposed spins and no net moment, and the values are for another.", "No state is clearly lower than this one, of those found from six collinear starts. The list's distances and energies, per Ni, are from rougher runs with fewer k-points, on the structure relaxed from parallel spins. With the full k-points, and relaxed only where that promised a gain, the best other state lies 0.1 meV per Ni lower. That is so slight that parallel spins are shown by convention. The list leaves out further states, from +26 up.", "The Ni ions lie on a symmetry axis and, by a rough count from the net moment, may have their d level partly filled, and no run started from a Jahn–Teller distortion that alternates from ion to ion. So r²SCAN+U could have missed a gap that needs such a distortion, or an order of the orbitals or charges.", "The electrons with a U may settle in several states, and this is the lowest that a search found in this cell. A run that starts from free atoms' orbitals, with high parallel spins, ends instead in another metallic state with moments of 2.0 μB. That lies 45 meV per atom above the lowest state that a search of the orbitals finds, with both on a starting guess that a learned potential had relaxed and DFT hadn't.", "It is a half-metal, with its gap in the minority spin.", "The crystal comes out as a metal with its U, which suits insulators: a U favours moments, and an order of charges or orbitals that would open a gap can be missed."]}}